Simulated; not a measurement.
{"formula": "HfVGe", "space_group": "I4/mmm", "property": "phonon spectrum", "method": {"name": "harmonic phonons by finite displacements in r²SCAN", "program": "The DFT code for the forces and phonopy 4.13 for the interpolation, with our own scripts for the force constants and sums", "known_error": "In our tests on crystals that r²SCAN makes magnetic metals, the highest optical frequency at Γ, without any longitudinal shift, was typically 4% from the measured one and at worst 19% (12 crystals), but it gave a stable ferromagnet (hcp Co) a large imaginary mode in two programs."}, "notes": ["The force constants are from frozen waves at 10 distinct wavevectors, on a superlattice that is at least 10 Å across.", "The electrons are smeared by 0.15 eV, which weakens any anomaly that comes from the Fermi surface.", "The sums over the modes are given whether or not the crystal survives to each temperature, and leave out anharmonicity, thermal expansion, the electrons' part and the spins' part.", "The k-points can move a metal's low modes far: in our tests a denser mesh raised one by half in one metal, and made a large imaginary one real in another.", "The spectrum is that of this magnetic state, and weak moments that the real metal lacks could hide an instability.", "An instability that the Fermi surface causes between the calculated wavevectors could be missed, as could a weak one to a uniform strain.", "The Debye temperature is that of a Debye spectrum with the same mean frequency, and can lie far from the usual one, which rests on the sound waves.", "The dispersion's lines are in the reciprocal axes of the conventional cell, and run from Γ up to the wave that doubles the primitive cell. A point with * is interpolated, which is least sure for the lowest branches, and can make a real mode imaginary.", "Wavevectors q are in the reciprocal axes of the conventional cell.", "The values leave out spin–orbit coupling."], "caution": "The crystal's structure or ground state is in some doubt; see the notes after the results.", "values": {"has_imaginary_modes": false, "highest_frequency_cm-1": 307, "optical_frequencies_at_gamma_cm-1": [103, 103, 124, 165, 165, 181, 214, 224, 224, 231, 231, 276, 285, 296, 296], "frequencies_at_zone_boundary_cm-1": {"q = (0, 0, 1)": [64, 64, 74, 74, 99, 128, 146, 161, 161, 225, 228, 228, 233, 233, 282, 285, 295, 295], "q = (1/2, 1/2, 0)": [96, 97, 100, 102, 103, 120, 124, 170, 204, 215, 219, 221, 232, 242, 243, 293, 293, 307], "q = (1/2, 0, 1/2)": [102, 109, 133, 133, 133, 135, 172, 187, 189, 192, 198, 202, 214, 231, 272, 290, 292, 293]}, "dispersion_cm-1": {"(ζ, 0, 0)": {"ζ = 0": [0, 0, 0, 103, 103, 125, 165, 165, 181, 214, 224, 224, 231, 231, 276, 285, 296, 296], "ζ = 1/4*": [70, 81, 90, 115, 121, 128, 147, 175, 185, 203, 214, 224, 224, 230, 284, 285, 288, 293], "ζ = 1/2": [104, 107, 132, 134, 134, 135, 171, 187, 189, 191, 198, 203, 214, 231, 272, 290, 292, 293], "ζ = 3/4*": [76, 90, 102, 103, 122, 129, 159, 170, 172, 209, 217, 220, 225, 229, 285, 286, 289, 295], "ζ = 1": [64, 64, 74, 74, 99, 128, 146, 161, 161, 225, 228, 228, 233, 233, 282, 285, 295, 295]}, "(ζ, ζ, 0)": {"ζ = 0": [0, 0, 0, 103, 103, 125, 165, 165, 181, 214, 224, 224, 231, 231, 276, 285, 296, 296], "ζ = 1/8*": [29, 51, 82, 103, 118, 126, 159, 162, 183, 211, 222, 224, 227, 231, 282, 286, 289, 295], "ζ = 1/4": [59, 93, 102, 121, 129, 139, 145, 170, 178, 213, 217, 219, 226, 230, 268, 287, 291, 298], "ζ = 3/8*": [86, 99, 111, 112, 121, 124, 124, 176, 192, 207, 224, 225, 229, 232, 248, 290, 294, 304], "ζ = 1/2": [96, 97, 100, 102, 103, 120, 124, 170, 204, 215, 219, 221, 232, 242, 243, 293, 293, 307]}, "(0, 0, ζ)": {"ζ = 0": [0, 0, 0, 103, 103, 125, 165, 165, 181, 214, 224, 224, 231, 231, 276, 285, 296, 296], "ζ = 1/4*": [18, 18, 32, 101, 101, 125, 164, 164, 177, 217, 224, 224, 232, 232, 279, 285, 296, 296], "ζ = 1/2": [36, 36, 62, 94, 94, 127, 163, 163, 167, 221, 226, 226, 232, 232, 283, 284, 296, 296], "ζ = 3/4*": [53, 53, 84, 84, 87, 128, 154, 161, 161, 224, 227, 227, 233, 233, 283, 285, 295, 295], "ζ = 1": [64, 64, 74, 74, 99, 128, 146, 161, 161, 225, 228, 228, 233, 233, 282, 285, 295, 295]}}, "density_of_states": {"bin_width_cm-1": 20, "percent_of_modes": [0, 0, 1, 2, 7, 11, 14, 3, 6, 7, 12, 15, 2, 2, 16, 2]}, "mean_frequency_cm-1": 189, "mean_frequency_by_element_cm-1": {"Hf": 127, "V": 229, "Ge": 210}, "debye_temperature_of_the_mean_frequency_K": 362, "widest_gap_cm-1": 0, "zero_point_energy_meV_per_atom": 35.1, "vibrational_free_energy_meV_per_atom": {"50 K": 35, "100 K": 32, "200 K": 16, "298 K": -11, "600 K": -134, "1000 K": -357}, "vibrational_entropy_J_per_K_mol_atoms": {"50 K": 2.2, "100 K": 8.9, "200 K": 21.4, "298 K": 30.3, "600 K": 47.0, "1000 K": 59.6}, "isochoric_heat_capacity_J_per_K_mol_atoms": {"50 K": 5.4, "100 K": 14.2, "200 K": 21.2, "298 K": 23.1, "600 K": 24.5, "1000 K": 24.8}, "isochoric_specific_heat_at_298_K_J_per_g_K": 0.23, "mean_on_site_force_constant_N_per_m": {"Hf": 190, "V": 169, "Ge": 201}, "rms_displacement_along_one_axis_at_298_K_Å": {"Hf": 0.061, "V": 0.068, "Ge": 0.062}, "rms_displacement_along_one_axis_at_0_K_Å": {"Hf": 0.029, "V": 0.041, "Ge": 0.035}, "rms_displacement_by_axis_at_298_K_Å": {"Hf": {"c": 0.06, "perpendicular to c": 0.061}, "V": {"c": 0.056, "perpendicular to c": 0.074}, "Ge": {"c": 0.062, "perpendicular to c": 0.062}}}, "structure": {"cell": {"a": 3.724, "c": 14.387}, "sites": [["Hf", "4e", 0, 0, 0.1769], ["V", "4c", 0, 0.5, 0], ["Ge", "4e", 0, 0, 0.3709]], "relaxed_in": "r²SCAN", "starting_structure": "a calculated one from the Materials Project"}, "ground_state": {"method": "r²SCAN", "program": "dft", "energy_above_hull_meV_per_atom": 0, "magnetic_order": "antiferromagnetic"}, "notes_on_the_results": {"notes": ["The zone's boundary is listed only where a wave doubles the cell. The softest mode there has 52% of its kinetic energy on Hf, 26% on Ge and 22% on V, and moves the atoms mostly perpendicular to c. V moves furthest.", "The spectrum has no gap wider than 6 cm⁻¹.", "The forces are those of its calculated antiferromagnetic order at 0 K.", "The remaining notes are on the crystal's structure and ground state.", "Only some starts reach its moments, and DFT often gives such a metal moments that the real one lacks, so this one's may not be real."]}, "run_times": {"this_property": ["r²SCAN single point, 30 runs (spin-polarised): from 37 s (12 atoms, 512 k-points) to 31 min (48 atoms, 128 k-points) on 16 vCPUs (Intel Xeon), summing to 4.5 h.", "r²SCAN single point, 10 runs (48 atoms, 128 k-points, spin-polarised): 4.9 to 19 min each on 32 vCPUs, summing to 1.8 h.", "phonopy, phonon spectrum and thermal properties from given force constants (6 atoms): 1 s on 4 vCPUs (Intel Xeon).", "phonopy, phonon density of states from given force constants (6 atoms): 1 s on 4 vCPUs (Intel Xeon).", "phonopy, phonon dispersion from given force constants (6 atoms): 1 s on 4 vCPUs (Intel Xeon).", "Together these used 129 vCPU-hours."]}}